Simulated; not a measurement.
{"material": "amorphous Zr₆₁Ti₂₀La₁₂Hf₇ oxide", "family": "amorphous high-κ oxides", "design": {"base": "Zr", "second": "La", "second_percent": 12, "third": "Hf", "third_percent": 7, "fourth": "Ti", "fourth_percent": 20, "nitrogen": 0}, "nominal_atomic_percent": {"Hf": 2.38, "La": 4.08, "O": 65.99, "Ti": 6.8, "Zr": 20.75}, "method": "One cell of this glass, which learned potentials quenched from the melt and DFT then relaxed. One cell's values scatter about the glass's. Springs kept the hot anions from pairing. So fast a quench leaves more disorder than a real glass has, and the composition may really crystallise or unmix. VASP then calculated the cells in r²SCAN+rVV10 at one k-point, without spin. A cell counts as relaxed if no force is over 0.15 eV/Å. A learned potential proposes how the ions follow a strain or a field, and directions in which it slides are pinned. That can leave one cell's modulus a fifth too high. The moduli are Voigt's averages, an upper bound. Neighbours are counted within 1.32 times the cation's usual distance to its three nearest anions, and their means are over the cations. The mean bond length averages each kind of bond's median. The formation energy is from the elements' crystals and molecules, whose runs had their own cutoff and k-meshes, with no correction. The electrons' responses are plain r²SCAN's. The spectrum is of independent electrons on a finer mesh, with the empty bands raised by HSE06's shift. Tauc's line is fitted where α is 30,000 to 200,000 per cm, and no gap is given where it ends well below the cells' lowest transitions. The index is at 633 nm, from ε∞ in a finite field, with that spectrum's dispersion.", "check_against_measurements": {"summary": "Against measurements on dense films and bulk glasses of oxides and oxynitrides, this method's mean error, and its root-mean-square error in a change, were: density 1% low and 5% (45 cases); Young's modulus 18% low and 21% (29 cases); index 1% high and 3% (34 cases); dielectric constant κ 3% low and 37% (76 cases); Tauc gap 13% low and 23% (31 cases, and 1 with no value). Over amorphous materials of all sorts, they were 1% high and 2% for 50 bond lengths, and 1% high and 13% for 53 coordination numbers. No formation energy or thermal conductivity was compared.", "properties": {"density": {"bar": "met", "least_change_taken_as_resolved": "12%"}, "Young's modulus": {"bar": "missed, with an error in a change of 21% (23% among films), against a bar of 11% and 64% for predicting no change", "least_change_taken_as_resolved": "26%"}, "refractive index": {"bar": "missed, with an error in a change of 4.1% among films, against a bar of 3.5% and 19% for predicting no change", "least_change_taken_as_resolved": "7%"}, "dielectric constant κ": {"bar": "missed, with an error in a change of 37% (45% among films), against a bar of 15% and 90% for predicting no change", "least_change_taken_as_resolved": "57%"}, "Tauc gap": {"bar": "missed, with an error in a change of 23%, against a bar of 9% and 39% for predicting no change", "least_change_taken_as_resolved": "26%"}, "mean bond length": {"bar": "missed, with an error in a change of 2.7% among films, against a bar of 2% and 22% for predicting no change", "least_change_taken_as_resolved": "4%"}, "mean coordination number": {"bar": "missed, with an error in a change of 13% (15% among films), against a bar of 10% and 69% for predicting no change", "least_change_taken_as_resolved": "17%"}}}, "known_limit": "In the comparison with measurements, five of nine films with much La or Zr had a calculated κ of 1.6 to 1.8 times the measured one, though two of LaLuO₃ had a third too little. So a rise in κ that comes from adding either may not be real.", "atoms_in_the_cell": {"Hf": 2, "La": 4, "O": 66, "Ti": 7, "Zr": 21}, "density_g_per_cm3": 5.687, "youngs_modulus_gpa": 135.722, "mean_coordination": 6.618, "mean_bond_length_angstrom": 2.156, "formation_energy_ev_per_atom": -3.624, "static_dielectric_constant": 27.435, "refractive_index": 2.232, "tauc_gap_ev": 4.243, "bulk_modulus_gpa": 119.341, "shear_modulus_gpa": 51.784, "electronic_dielectric_constant": 4.79, "hse06_gap_between_levels_at_gamma_ev": 4.355, "failures": [], "structure_from_the_learned_potential": {"cubic_cell_side_angstrom": 10.746, "positions_angstrom": {"Hf": [[4.486, 0.94, 2.924], [1.764, 2.267, 5.953]], "La": [[8.998, 8.379, 4.645], [4.82, 5.966, 10.166], [2.149, 9.58, 4.683], [2.487, 8.231, 8.41]], "O": [[5.437, 1.163, 6.378], [5.284, 7.361, 4.987], [0.939, 5.543, 9.973], [5.731, 2.476, 3.659], [5.215, 8.539, 0.239], [5.374, 1.484, 9.481], [10.37, 0.311, 8.389], [4.884, 7.814, 7.516], [1.991, 4.592, 6.267], [4.459, 0.259, 0.878], [0.204, 8.562, 9.609], [3.325, 5.995, 8.183], [10.254, 1.648, 2.359], [5.707, 2.84, 1.014], [0.752, 4.23, 1.737], [8.504, 8.734, 0.539], [2.806, 10.517, 2.728], [6.676, 5.066, 4.011], [2.727, 1.443, 9.425], [6.728, 9.494, 8.789], [9.766, 9.598, 2.693], [8.774, 5.948, 10.097], [6.692, 6.344, 8.714], [2.718, 7.436, 6.001], [3.472, 5.467, 1.888], [8.847, 8.169, 8.286], [7.991, 2.112, 1.454], [5.45, 5.005, 6.562], [8.688, 4.285, 7.608], [8.557, 2.958, 9.857], [9.926, 5.4, 5.305], [6.356, 5.635, 1.497], [0.644, 0.761, 4.923], [6.268, 3.949, 9.62], [6.988, 7.833, 2.968], [6.353, 10.479, 2.744], [7.009, 9.491, 5.656], [4.048, 9.929, 8.975], [2.872, 7.389, 10.667], [3.274, 2.323, 4.516], [8.0, 0.853, 7.956], [8.459, 0.611, 4.13], [0.754, 2.86, 7.633], [7.247, 0.271, 10.724], [3.267, 4.1, 9.995], [8.823, 4.61, 1.628], [3.2, 2.478, 1.939], [0.542, 6.422, 7.781], [6.973, 2.992, 5.96], [9.888, 0.1, 0.221], [1.733, 10.019, 0.272], [0.335, 2.543, 10.109], [1.629, 8.109, 2.082], [1.343, 5.767, 3.643], [0.736, 3.219, 4.289], [3.522, 2.805, 7.145], [0.344, 8.221, 5.36], [9.316, 6.684, 3.069], [7.814, 6.759, 6.056], [10.432, 6.987, 0.797], [9.358, 2.023, 6.072], [4.342, 8.181, 2.846], [2.466, 0.327, 6.717], [8.731, 3.491, 3.93], [4.552, 10.307, 4.51], [4.05, 4.877, 4.33]], "Ti": [[10.025, 1.723, 4.212], [5.538, 10.074, 10.14], [7.718, 4.863, 9.047], [6.867, 2.21, 10.435], [4.346, 6.486, 6.39], [5.791, 9.077, 4.041], [10.305, 6.857, 9.383]], "Zr": [[3.366, 9.119, 1.273], [2.534, 3.935, 3.268], [4.968, 3.271, 5.592], [5.13, 6.292, 3.152], [0.038, 8.998, 1.053], [8.189, 6.859, 1.438], [7.013, 3.686, 2.545], [9.576, 2.309, 8.028], [3.875, 2.385, 0.046], [1.944, 4.545, 8.409], [8.712, 9.926, 9.327], [1.003, 6.288, 5.713], [7.97, 4.774, 5.647], [6.93, 7.939, 7.414], [9.898, 2.971, 0.882], [10.199, 4.867, 3.324], [7.435, 0.972, 6.0], [8.276, 0.062, 1.944], [4.065, 0.899, 7.791], [0.921, 0.669, 9.825], [1.648, 6.206, 1.141]]}}, "structure_relaxed_by_dft": {"cubic_cell_side_angstrom": 10.72, "positions_angstrom": {"Hf": [[4.487, 0.95, 2.918], [1.766, 2.245, 5.932]], "La": [[8.961, 8.384, 4.622], [4.793, 5.957, 10.161], [2.131, 9.55, 4.65], [2.479, 8.218, 8.381]], "O": [[5.414, 1.169, 6.361], [5.274, 7.343, 5.0], [0.935, 5.524, 9.951], [5.736, 2.463, 3.672], [5.216, 8.499, 0.251], [5.37, 1.475, 9.45], [10.342, 0.296, 8.331], [4.85, 7.792, 7.51], [2.05, 4.601, 6.227], [4.452, 0.252, 0.872], [0.183, 8.555, 9.575], [3.313, 5.981, 8.173], [10.236, 1.658, 2.358], [5.688, 2.79, 1.038], [0.767, 4.201, 1.724], [8.49, 8.719, 0.532], [2.793, 10.518, 2.71], [6.662, 5.049, 4.01], [2.717, 1.449, 9.396], [6.704, 9.479, 8.747], [9.751, 9.579, 2.675], [8.752, 5.93, 10.079], [6.664, 6.336, 8.703], [2.698, 7.444, 5.995], [3.486, 5.468, 1.879], [8.804, 8.13, 8.268], [7.98, 2.104, 1.438], [5.427, 4.998, 6.572], [8.659, 4.285, 7.6], [8.535, 2.948, 9.833], [9.922, 5.353, 5.296], [6.347, 5.618, 1.491], [0.646, 0.753, 4.911], [6.244, 3.94, 9.644], [6.961, 7.819, 2.959], [6.334, 10.454, 2.736], [6.986, 9.471, 5.662], [4.028, 9.896, 8.972], [2.852, 7.382, 10.645], [3.275, 2.324, 4.516], [7.975, 0.872, 7.943], [8.439, 0.602, 4.113], [0.739, 2.88, 7.57], [7.232, 0.26, 10.696], [3.246, 4.092, 9.994], [8.818, 4.594, 1.622], [3.206, 2.48, 1.946], [0.533, 6.395, 7.754], [6.953, 2.993, 5.966], [9.877, 0.122, 0.213], [1.743, 9.991, 0.25], [0.333, 2.537, 10.032], [1.625, 8.102, 2.094], [1.347, 5.761, 3.61], [0.735, 3.212, 4.285], [3.502, 2.803, 7.162], [0.332, 8.191, 5.318], [9.294, 6.662, 3.074], [7.806, 6.745, 6.026], [10.408, 6.969, 0.796], [9.325, 2.029, 6.047], [4.318, 8.179, 2.869], [2.458, 0.307, 6.708], [8.701, 3.469, 3.92], [4.545, 10.304, 4.501], [4.059, 4.872, 4.32]], "Ti": [[9.997, 1.716, 4.205], [5.536, 10.032, 10.118], [7.676, 4.864, 9.03], [6.856, 2.199, 10.411], [4.307, 6.456, 6.377], [5.761, 9.055, 4.032], [10.28, 6.832, 9.357]], "Zr": [[3.357, 9.109, 1.271], [2.535, 3.931, 3.271], [4.955, 3.265, 5.602], [5.131, 6.281, 3.147], [0.046, 8.981, 1.047], [8.185, 6.828, 1.428], [6.997, 3.669, 2.542], [9.545, 2.317, 8.013], [3.865, 2.373, 0.056], [1.954, 4.507, 8.389], [8.696, 9.894, 9.292], [0.993, 6.271, 5.698], [7.968, 4.763, 5.632], [6.889, 7.925, 7.37], [9.895, 2.954, 0.86], [10.178, 4.842, 3.306], [7.408, 0.974, 5.978], [8.253, 0.061, 1.926], [4.053, 0.893, 7.785], [0.917, 0.648, 9.77], [1.649, 6.189, 1.153]]}}, "run_times": ["melt and quench on the learned potential PET-MAD-S 1.6 (with VASP's single points, to correct its pressure), 6 runs (97 to 103 atoms): 7,205 to 9,702 s each on 4 vCPUs (AMD EPYC).", "r²SCAN+rVV10 relaxation in VASP, 6 runs (97 to 103 atoms): 512 to 2,250 s each on 16 vCPUs (AMD EPYC, Intel Xeon).", "r²SCAN response to a field in VASP, 4 runs (97 to 103 atoms): 1,470 to 3,840 s each on 16 vCPUs (AMD EPYC, Intel Xeon).", "r²SCAN+rVV10 force constants in VASP, 4 runs (97 to 103 atoms): 622 to 1,397 s each on 16 vCPUs (AMD EPYC, Intel Xeon).", "r²SCAN+rVV10 elastic constants in VASP, 6 runs (97 to 103 atoms): 1,096 to 3,556 s each on 16 vCPUs (AMD EPYC, Intel Xeon).", "HSE06 levels in VASP, 4 runs (97 to 103 atoms): 227 to 364 s each on 16 vCPUs (AMD EPYC, Intel Xeon).", "r²SCAN optical spectrum in VASP, 4 runs (97 to 103 atoms): 775 to 1,597 s each on 16 vCPUs (AMD EPYC, Intel Xeon)."]}